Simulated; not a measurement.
{"formula": "Na3AlSb2", "space_group": "Ibam", "property": "refractive index and optical absorption", "method": {"name": "r²SCAN+rVV10 by independent particles, moved to HSE06's gap, without excitons, local fields, phonons or spin–orbit coupling", "program": "dft", "known_error": "In our tests on 54 crystals with direct gaps over 1.2 eV, it missed the refractive index measured below the gap by 3% on average, while Abbe numbers were about a quarter too high, and absorption near the edge was often only half the measured."}, "notes": ["If p, d or f levels of Sb form a band edge, spin–orbit coupling mixes them, which can brighten a weak or forbidden transition, though not one that parity forbids, and can shrink the spread between polarisations.", "The onsets share the error of HSE06's gap. In our tests on 150 semiconductors to which it gave 1 to 4 eV, HSE06 missed the measured gap by 0.3 eV on average, and was up to about 1 eV too narrow in ionic ones.", "Coordinates of k are in the reciprocal axes of the conventional cell.", "The remaining notes are on the crystal's structure and ground state.", "Without spin–orbit coupling, a narrow gap in r²SCAN+rVV10 of a compound of Sb, Te, Hg or Tl can be too wide as well as too narrow.", "With spin–orbit coupling a gap in r²SCAN+rVV10 is usually too narrow, so it needn't be nearer the real one than the gap without."], "caution": "Some of these results are doubtful; see the notes after them.", "structure": {"cell": {"a": 6.63, "b": 14.864, "c": 6.708}, "sites": [["Na", "4a", 0, 0, 0.25], ["Na", "8j", 0.2433, 0.1772, 0], ["Al", "4b", 0.5, 0, 0.25], ["Sb", "8j", 0.2074, 0.3878, 0]], "relaxed_in": "r²SCAN+rVV10", "starting_structure": "a calculated one from the Alexandria database"}, "values": {"refractive_index_at_long_wavelengths": 2.94, "electronic_permittivity": 8.67, "refractive_index_at_589_nm": 3.88, "refractive_index_at_589_nm_by_polarisation": {"along a": 3.98, "along b": 3.6, "along c": 4.04}, "birefringence_at_long_wavelengths": 0.227, "birefringence_at_589_nm": 0.439, "abbe_number": null, "onset_of_direct_absorption_at_1_per_μm_eV": 1.65, "onset_above_band_gap_eV": 0.49, "onset_of_direct_absorption_at_10_per_μm_eV": 2.15, "direct_absorption_at_589_nm_per_μm": 7.3, "efficiency_of_an_ideal_solar_cell_0.5_μm_thick_by_direct_absorption_percent": 18.8}, "ground_state": {"method": "r²SCAN+rVV10", "program": "dft", "energy_above_hull_meV_per_atom": 0, "magnetic_order": "none"}, "notes_on_the_results": {"notes": ["Every transition is moved up by 0.22 eV, which makes the least direct gap 1.51 eV, as in HSE06. The band gap in HSE06 is 1.16 eV, and without phonons nothing is absorbed between the two.", "The transition across r²SCAN+rVV10's least direct gap, at the zone-boundary point k = (0, 1, 0), is forbidden or nearly so: its Kane energy 2|p|²/m is under 0.01 eV. The first transition at that point whose mean Kane energy is 1 eV or more lies 0.98 eV higher.", "Some polarisation reaches 1 per μm at 1.59 eV, and at 1.72 eV all of them do, a spread of 0.13 eV. By axis, it is first reached at 1.72 eV along a, 1.59 eV along b and 1.72 eV along c.", "Up to 9 eV, the mean ε₂, smoothed by 0.1 eV, has a peak of 17 at 3.9 eV.", "Light of 589 nm lies above the direct gap, so the index there is the real part of a complex one, which we haven't tested and which can change fast with the wavelength. The mean index rises by 0.3870 from 656 to 486 nm, for an Abbe number of 7.4, which doesn't count, since the crystal absorbs at or near those wavelengths.", "Sunlight (AM1.5G) offers 41.8 mA/cm² above the band gap of 1.16 eV, of which a film 500 nm thick on a mirror, with no reflection at its front, absorbs 23.9 by direct transitions. With only the radiative loss of a perfect absorber with that gap, a film's efficiency would be 18.8%. With so indirect a gap a real film also absorbs with a phonon's help, as silicon does, and could be far more efficient.", "Spin–orbit coupling, which is left out, narrows the least direct gap by 0.11 eV, and may move the onsets by as much."]}, "run_times": {"this_property": ["HSE06 single point with band energies (12 atoms, 48 k-points, bands at 5 k-points): 22 s on 16 vCPUs (AMD EPYC).", "r²SCAN+rVV10 single point with independent-particle optics (12 atoms, 72 k-points, 36-point k-mesh for the optics, 120 bands, k·p interpolation between the k-points): 56 s on 4 vCPUs (AMD EPYC).", "r²SCAN+rVV10 single point with independent-particle optics (12 atoms, 72 k-points, 1 k-point for the optics, 19 empty bands): 33 s on 4 vCPUs (AMD EPYC).", "Together these used 12 vCPU-minutes."]}}